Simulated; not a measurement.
{"formula": "MoFeAs", "space_group": "Pnma", "property": "magnetocrystalline anisotropy and orbital moments", "method": {"name": "r²SCAN with spin–orbit coupling, in the projected form, by second variation, summed by tetrahedra, without the spins' canting", "program": "dft", "known_error": "On 20 ferromagnetic metals in our tests, given their measured structures and orders, it had the measured easy direction for 16 and the anisotropy constant within a factor of two for 10, but another order can reverse its sign. r²SCAN has no unique form for spins that can tilt. On 60 random magnets with small cells, in the DFT code but with smearing, older PAW data and coarser k-meshes, the spin–orbit part in its multicollinear form, which we trust less, differed from the projected form's by a median of 21%, and had the other sign for 6."}, "notes": ["In the calculated order, spins are opposed in all of the Fe–Fe pairs at 2.72 Å and in none at 3.91 Å. The real crystal's pattern can be another.", "The anisotropy is for 0 K, and includes the dipolar energy. We haven't tested the orbital moments against measurements.", "The remaining notes are on the crystal's structure and ground state.", "r²SCAN puts the magnetic metals Cr, Fe and Co too low in energy beside many of their compounds, so one that has been made can seem unstable, most of all where that element is among its competing phases.", "r²SCAN can give a metal moments that are too large, or that the real one lacks, and can choose the wrong order."], "structure": {"cell": {"a": 6.019, "b": 3.913, "c": 6.92}, "sites": [["Mo", "4c", 0.0158, 0.25, 0.1864], ["Fe", "4c", 0.1399, 0.25, 0.5617], ["As", "4c", 0.2606, 0.25, 0.8847]], "relaxed_in": "r²SCAN", "starting_structure": "a calculated one from the Alexandria database"}, "values": {"anisotropy_constant_MJ_per_m3": 0.8, "anisotropy_energy_meV_per_magnetic_atom": 0.2, "easy_axis": "a", "hard_axis": "c", "direction_is_clear_of_the_k_point_error": true, "orbital_moments_μB": {"spins along a": {"Mo": -0.005, "Fe": 0.051}, "spins along b": {"Mo": -0.002, "Fe": 0.055}}}, "ground_state": {"method": "r²SCAN", "program": "dft", "energy_above_hull_meV_per_atom": 197, "magnetic_order": "antiferromagnetic"}, "notes_on_the_results": {"notes": ["Spin–orbit coupling is added to the collinear state by second variation. In r²SCAN the spin moments within atomic spheres are Mo ±0.59, Fe ±1.70 μB. The magnetic atoms are taken to be those of Fe.", "The easiest direction is a. Spins along b cost 0.203 meV per magnetic atom more, and along c, the hardest, 0.237. The barrier between the first two is K = 0.80 MJ/m³, to within about 0.15 from the k-points and how they are summed.", "In meV per magnetic atom, the energy along b less that along a is made of +0.140 from spin–orbit coupling in second variation with smearing, +0.075 from removing the smearing and −0.012 from the dipolar fields between the atoms (without a sample's shape). Half the change in each element's spin–orbit energy is Mo +0.217, Fe −0.080, As +0.001. That splits what two elements cause together equally between them, and would add up to the first part if second order were exact. The shares leave out what removing the smearing adds, so they are at best a rough guide to which element causes the anisotropy.", "Orbital moments are means over a site's atoms, projected on orthogonalised (Löwdin) atomic orbitals, in second variation, and positive where parallel to the atom's spin.", "The dipolar part is summed over the spin density of the run without spin–orbit coupling. It leaves out each atom's field on itself, taking an atom to be all the points that lie nearest to it. With touching spheres as the atoms, it would be −0.014 meV per magnetic atom, in place of −0.012.", "In its projected form, r²SCAN sees the spin density only along the direction that is being tested, so a tilt of the spins away from that direction has no exchange field. Symmetry lets the spins cant when they lie along some of these directions. The projected form leaves out the energy of that canting, which can exceed the whole anisotropy, and reverse its sign.", "The finest k-mesh has 5,832 points. The directions' energies are summed on it by tetrahedra, which have no smearing but converge more slowly with the k-mesh. The density, the spin and orbital moments and the elements' shares have a Gaussian smearing of 0.1 eV. The PAW data and the cutoff, of 561 eV, are the defaults of the DFT code."]}, "run_times": {"this_property": ["r²SCAN single point (12 atoms, 216 k-points, spin-polarised): 49 s on 8 vCPUs (Intel Xeon).", "NumPy and SciPy, dipolar sum over the spin density: 6 s on 8 vCPUs (Intel Xeon).", "r²SCAN single point with force-theorem magnetic anisotropy, continued from the converged state, 2 runs (12 atoms, 216 k-points, spin-polarised): 5.3 min (1,728-point k-mesh for the non-self-consistent bands) and 13 min (5,832-point k-mesh for the non-self-consistent bands) on 8 vCPUs (Intel Xeon).", "Together these used 2.5 vCPU-hours."]}}